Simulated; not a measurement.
{"formula": "RhZnSn4", "space_group": "I4/mcm", "property": "Bader charges", "method": {"name": "r²SCAN, with Bader's analysis of the density", "program": "our DFT code", "known_error": "In our tests on over 100 crystals, our DFT code's and VASP's mean charges of an element differed by 0.01 e in the median, and by about 0.3 e at most, in perchlorates, where our DFT code's match a calculation with all the electrons."}, "notes": ["A Bader charge is not an oxidation state: in a salt it's usually smaller, and in an alloy it also counts how the atoms share the space.", "Our own script averages the atoms' charges, and gives any maximum of the density on a bond between two like atoms of a non-metal or metalloid to those atoms.", "Electrons between the atoms, as in an electride, count as an atom's unless the density has a maximum there.", "The values leave out spin–orbit coupling.", "The remaining notes are on the crystal's structure and ground state.", "r²SCAN puts grey tin, the reference for Sn, about 0.1 eV per atom too far below white tin, the metal (against the real difference in Mehl et al., arXiv:2010.07168). So a metal's formation energy can be about 0.1 eV too high for each Sn atom, as our fit to measured intermetallics also finds, with a wide scatter. That changes its energy above the hull only where elemental Sn is a competing phase."], "structure": {"cell": {"a": 6.771, "c": 11.283}, "sites": [["Rh", "4a", 0, 0, 0.25], ["Zn", "4c", 0, 0, 0], ["Sn", "16l", 0.1572, 0.6572, 0.1367]], "relaxed_in": "r²SCAN", "starting_structure": "a calculated one from the Alexandria database"}, "values": {"mean_charges_e": {"Rh": -0.83, "Zn": 0.2, "Sn": 0.16}, "mean_basin_volumes_Å3": {"Rh": 19.6, "Zn": 15.6, "Sn": 23.5}}, "ground_state": {"method": "r²SCAN", "program": "our DFT code", "energy_above_hull_meV_per_atom": 126, "magnetic_order": "none"}, "run_times": {"this_property": ["Our DFT code, r²SCAN single point with Bader charges (12 atoms, 432 k-points): 46 s on 4 vCPUs (Intel Xeon)."]}}